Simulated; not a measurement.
{"formula": "Y3CoGa3Sn2", "space_group": "P-62m", "property": "magnetic moments under pressure", "method": {"name": "r²SCAN, from cells of slightly less and more volume with the shape and atoms relaxed, at 0 K", "program": "dft", "known_error": "In our tests of r²SCAN on three strongly magnetic metals, the net moment's fall with pressure was within 12% of the measured one in two of them, but three times too small in YFe₂, and in 29 crystals whose d ln m/d ln V was 1 or more, another meta-GGA found no magnetic order in half, and typically differed by a factor of two in the rest."}, "notes": ["The values leave out spin–orbit coupling.", "The remaining notes are on the crystal's structure and ground state.", "r²SCAN puts the magnetic metals Cr, Fe and Co too low in energy beside many of their compounds, so one that has been made can seem unstable, most of all where that element is among its competing phases.", "r²SCAN can give a metal moments that are too large, or that the real one lacks, and can choose the wrong order."], "structure": {"cell": {"a": 7.248, "c": 4.253}, "sites": [["Y", "3f", 0.3755, 0, 0], ["Co", "1a", 0, 0, 0], ["Ga", "3g", 0.784, 0, 0.5], ["Sn", "2d", "1/3", "2/3", 0.5]], "relaxed_in": "r²SCAN", "starting_structure": "a calculated one from the Alexandria database"}, "values": {"log_moment_slope_with_log_volume": 4.31, "hydrostatic_bulk_modulus_GPa": 70.6}, "ground_state": {"method": "r²SCAN", "program": "dft", "energy_above_hull_meV_per_atom": 63, "magnetic_order": "ferromagnetic"}, "notes_on_the_results": {"notes": ["With 2% less and more volume (steps of 0.02 in ln V), and the shape and atoms relaxed, in the same magnetic order, the pressure changes by +1.48 and −1.35 GPa, which is a bulk modulus of 70.6 GPa. Each 1% of volume changes a by 0.38% and c by 0.25%.", "The integral of the spin density's size, which is 0.16 μB per atom, changes by −8.91% when squeezed and by +8.33% when stretched, so d ln m/d ln V is 4.31. The net moment changes by −0.049 and +0.051 μB per formula unit."]}, "run_times": {"this_property": ["r²SCAN relaxation in a fixed cell, 5 runs (9 atoms, 588 k-points, spin-polarised): from 27 s (1 step) to 57 s (3 steps) on 16 vCPUs (Intel Xeon), summing to 3.5 min."]}}